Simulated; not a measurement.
{"formula": "Na2CuAs", "space_group": "Cmcm", "property": "Seebeck coefficient against doping and temperature", "of": {"carriers": "holes"}, "method": {"name": "Boltzmann equation at a constant relaxation time, on HSE06's bands with spin–orbit coupling, as our own script fitted them to its levels and r²SCAN's", "program": "The DFT code and BoltzTraP2 26.3.1", "known_error": "In our tests on 16 doped crystals with gaps under 1 eV in r²SCAN, it missed 66 measured coefficients by 20 μV/K in the median, and nine in ten by under 70."}, "notes": ["Each mass is that of one parabolic band with as many holes and the same conductivity or Seebeck coefficient.", "The values without an axis are for grains of all orientations side by side.", "While one sign of carrier conducts, the coefficient depends on how the relaxation time changes with energy, and not on its length. The second set of values has scattering in proportion to the density of states, which in doped crystals missed measurements by more, nearly always falling short, and sometimes had the wrong sign.", "Doping only moves the Fermi level in the static crystal's bands, which is crude at 10²¹ per cm³. Phonon drag and polarons are left out, and whether the crystal can be so doped or so heated isn't calculated."], "caution": "Some of these results are doubtful; see the notes after them.", "structure": {"cell": {"a": 8.806, "b": 7.154, "c": 5.255}, "sites": [["Na", "8g", 0.1741, 0.3545, 0.25], ["Cu", "4a", 0, 0, 0], ["As", "4c", 0, 0.7324, 0.25]], "relaxed_in": "r²SCAN", "starting_structure": "a calculated one from the Materials Project"}, "values": {"net_doping_per_cm3": [1e+18, 1e+19, 1e+20, 1e+21], "seebeck_coefficient_microvolt_per_K": {"300 K": [437, 245, 102, 57], "600 K": [565, 370, 202, 98], "900 K": [655, 461, 277, 134]}, "seebeck_coefficient_with_scattering_by_density_of_states_microvolt_per_K": {"300 K": [383, 190, 49, 22], "600 K": [474, 278, 104, 27], "900 K": [538, 344, 159, 41]}, "seebeck_coefficient_by_axis_microvolt_per_K": {"a": {"300 K": [430, 237, 85, 32], "600 K": [531, 335, 159, 67], "900 K": [604, 409, 224, 101]}, "b": {"300 K": [453, 261, 112, 53], "600 K": [569, 373, 194, 101], "900 K": [655, 462, 276, 157]}, "c": {"300 K": [438, 246, 113, 65], "600 K": [592, 398, 235, 106], "900 K": [684, 490, 304, 137]}}, "conductivity_over_relaxation_time_1e18_per_ohm_m_s": {"300 K": [0.044, 0.44, 3.8, 32], "600 K": [0.039, 0.38, 3.6, 30], "900 K": [0.034, 0.34, 3.2, 27]}, "conductivity_over_relaxation_time_by_axis_1e18_per_ohm_m_s": {"a": {"300 K": [0.057, 0.56, 4.4, 17], "600 K": [0.043, 0.42, 3.6, 16], "900 K": [0.031, 0.3, 2.7, 15]}, "b": {"300 K": [0.022, 0.22, 2.3, 14], "600 K": [0.021, 0.21, 2.1, 14], "900 K": [0.019, 0.19, 1.8, 14]}, "c": {"300 K": [0.054, 0.53, 4.7, 64], "600 K": [0.052, 0.51, 5.2, 59], "900 K": [0.052, 0.52, 5.3, 52]}}, "undoped_seebeck_coefficient_microvolt_per_K": {"600 K": -440, "900 K": -350}, "undoped_seebeck_coefficient_with_scattering_by_density_of_states_microvolt_per_K": {"600 K": -461, "900 K": -396}, "undoped_seebeck_coefficient_by_axis_microvolt_per_K": {"a": {"600 K": 81, "900 K": -86}, "b": {"600 K": -573, "900 K": -442}, "c": {"600 K": -602, "900 K": -407}}, "undoped_conductivity_over_relaxation_time_1e18_per_ohm_m_s": {"600 K": 2.1e-05, "900 K": 0.0028}, "undoped_conductivity_over_relaxation_time_by_axis_1e18_per_ohm_m_s": {"a": {"600 K": 1.5e-05, "900 K": 0.0017}, "b": {"600 K": 1.4e-05, "900 K": 0.0018}, "c": {"600 K": 3.6e-05, "900 K": 0.0048}}, "undoped_carriers_of_each_sign_per_cm3": {"600 K": 180000000000000.0, "900 K": 2.5e+16}, "fermi_level_below_the_valence_band_top_eV": {"300 K": [-0.07, 0.0, 0.1, 0.31], "600 K": [-0.2, -0.08, 0.07, 0.29], "900 K": [-0.36, -0.18, 0.01, 0.26]}, "conductivity_mass_in_electron_masses": {"300 K": [0.64, 0.65, 0.74, 0.89], "600 K": [0.73, 0.74, 0.78, 0.94], "900 K": [0.83, 0.84, 0.87, 1.0]}, "seebeck_mass_in_electron_masses": {"300 K": [0.64, 0.65, 0.79, 1.9], "600 K": [0.87, 0.89, 1.1, 1.8], "900 K": [1.2, 1.2, 1.3, 1.7]}, "highest_power_factor_over_relaxation_time_1e10_W_per_m_K2_s": {"300 K": 11, "600 K": 29, "900 K": 48}, "doping_at_that_power_factor_per_cm3": {"300 K": 8e+20, "600 K": 9e+20, "900 K": 1e+21}, "seebeck_coefficient_at_that_power_factor_microvolt_per_K": {"300 K": 63, "600 K": 106, "900 K": 134}, "with_a_coefficient_of_at_least_100_microvolt_per_K": {"highest_power_factor_over_relaxation_time_1e10_W_per_m_K2_s": {"300 K": 4.0}, "doping_at_that_power_factor_per_cm3": {"300 K": 1e+20}, "seebeck_coefficient_at_that_power_factor_microvolt_per_K": {"300 K": 101}}, "gap_of_these_bands_eV": 1.27}, "ground_state": {"method": "r²SCAN", "program": "dft", "energy_above_hull_meV_per_atom": 0, "magnetic_order": "none"}, "notes_on_the_results": {"notes": ["The bands are r²SCAN's, corrected by a fit to HSE06's own levels at 54 k-points. Near the edges the fit misses a point that is left out of it by about 11 meV, on average.", "The bands have a gap of 1.27 eV, against a gap of 0.85 eV in r²SCAN with spin–orbit coupling.", "Within 0.3 eV of their top, the valence bands have maxima at the zone-boundary point k = (1, 0, 0) (one valley). Here k is in the reciprocal axes of the conventional cell. Valleys with a barrier of under 15 meV between them count as one. Where two bands cross, the interpolation can make the crossing look like a valley.", "The sums count the calculated bands' states within 1.2 eV of the band edges, with BoltzTraP2's limit on the Fermi function's argument (fd._FD_XMAX) set to 60. For the second set, our script finds the mean squared velocity at each energy in bins of 0.005 meV, on up to eight randomly shifted k-meshes.", "BoltzTraP2 interpolated the bands from 373 k-points that symmetry leaves distinct, and misses further points near the edges by about 1 meV. As a check, the sums were repeated with those further points in the interpolation, with other random shifts. That changes the given tables of Seebeck coefficients and conductivities by 1% or less, with a coefficient's size taken as at least 86 μV/K and at most 500.", "The undoped values hang on the gap, and the coefficient above all on the assumption that electrons and holes have the same relaxation time. At 600 and 900 K they hold only for a perfect crystal, since a real one's defects can outnumber so few carriers. At 300 K so few carriers cross the gap that they aren't given.", "The highest power factor is sought among the dopings of 10¹⁷ to 10²¹ per cm³ that give the coefficient the carriers' own sign, and leave the Fermi level within 0.5 eV of the gap. At 900 K it is still rising at one of those limits. At 300 K its coefficient is under 100 μV/K in size, so the carriers' own conduction of heat would leave a poor thermoelectric.", "The remaining notes are on the crystal's structure and ground state.", "At its size, the gap in r²SCAN is typically 20 to 40% too narrow, by our tests, and can be under half the real one."]}, "run_times": {"this_property": ["r²SCAN+SOC single point with band energies, 9 runs (8 atoms, 120 k-points): from 7 s (bands at 19 k-points) to 44 s (bands at 89 k-points) on 16 vCPUs, summing to 3.2 min.", "Gaussian-process model of a hybrid's correction to the bands, 4 runs: 1 to 2 s each on 4 vCPUs (AMD EPYC), summing to 6 s.", "HSE06+SOC single point with band energies, 3 runs (8 atoms, 36 k-points, light settings): from 60 s (bands at 12 k-points) to 3.0 min (bands at 18 k-points) on 16 vCPUs, summing to 5.8 min.", "BoltzTraP2, band interpolation and Boltzmann transport, 2 runs (8 atoms, 7 bands): 27 s (373 irreducible k-points) and 30 s (409 irreducible k-points) on 4 vCPUs (AMD EPYC).", "BoltzTraP2, band interpolation and search for valleys (8 atoms, 7 bands, 373 irreducible k-points): 11 s on 4 vCPUs (AMD EPYC).", "Together these used 2.5 vCPU-hours."]}}